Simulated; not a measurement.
{"formula": "Cs5GeAs3", "space_group": "Pnma", "property": "spin–orbit splittings at the band edges", "method": {"name": "r²SCAN with spin–orbit coupling", "program": "dft", "known_error": "In our tests on 11 semiconductors with no atom heavier than tellurium, r²SCAN's split-off energies were typically 5% under the measured ones (in Carrier and Wei, arXiv:cond-mat/0403409), while its gaps are usually too narrow, and its spin splittings have had only one test against measurement (Sakano et al., arXiv:1205.3005)."}, "notes": ["The bands, and so the gap, were made self-consistent with spin–orbit coupling, with no atom moved.", "The crystal has an inversion, which with time reversal keeps every level twofold, so no band's spins are split.", "Coordinates of k are in the reciprocal axes of the conventional cell."], "caution": "The crystal's structure or ground state is in some doubt; see the notes after the results.", "structure": {"cell": {"a": 14.494, "b": 6.025, "c": 15.837}, "sites": [["Cs", "4c", 0.0504, 0.25, 0.1587], ["Cs", "4c", 0.0644, 0.25, 0.4536], ["Cs", "4c", 0.1233, 0.25, 0.6876], ["Cs", "4c", 0.2786, 0.25, 0.2971], ["Cs", "4c", 0.3554, 0.25, 0.5503], ["Ge", "4c", 0.2614, 0.25, 0.9332], ["As", "4c", 0.0999, 0.25, 0.9135], ["As", "4c", 0.3098, 0.25, 0.0752], ["As", "4c", 0.369, 0.25, 0.8198]], "relaxed_in": "r²SCAN+rVV10", "starting_structure": "a measured one from the Crystallography Open Database"}, "values": {"r²SCAN_gap_without_the_coupling_eV": 0.97, "r²SCAN_gap_with_the_coupling_eV": 0.97, "valence_top_at": "near k = (0, 0, 0.25)", "conduction_bottom_at": "near k = (0, 0.46, 0)", "valence_spin_splitting_meV": 0, "valence_spin_splitting_coefficient_α_eV_Å": 0, "conduction_spin_splitting_meV": 0, "conduction_spin_splitting_coefficient_α_eV_Å": 0}, "ground_state": {"method": "r²SCAN+rVV10", "program": "dft", "energy_above_hull_meV_per_atom": 0, "magnetic_order": "none"}, "notes_on_the_results": {"notes": ["Without the coupling, neither edge is a threefold level that lies clear of the other bands, so no split-off energy is given.", "The remaining notes are on the crystal's structure and ground state.", "At its size, the gap in r²SCAN+rVV10 is typically 20 to 40% too narrow, by our tests, and can be under half the real one."]}, "run_times": {"this_property": ["r²SCAN single point (36 atoms, 8 k-points): 30 s on 4 vCPUs (AMD EPYC).", "r²SCAN single point (36 atoms, 36 k-points): 30 s on 16 vCPUs (AMD EPYC).", "r²SCAN single point with band energies, 3 runs (36 atoms, 8 k-points): from 23 s (bands at 14 k-points) to 38 s (bands at 25 k-points) on 16 vCPUs, summing to 87 s.", "r²SCAN+SOC single point with band energies (36 atoms, 8 k-points, with a search for the band edges over many further k-points): 97 s on 16 vCPUs (Intel Xeon).", "Together these used 59 vCPU-minutes."]}}